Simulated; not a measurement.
{"property": "migration barrier of a dopant or an impurity", "host": "Si", "host_structure": "diamond-cubic", "guest": "Hf", "defect": "interstitial Hf", "charge": 1, "unpaired_electrons": 3, "choice_of_charge": "A rough first look in r²SCAN tried the charges +2, +1 and 0. This one was taken as the lowest of those over part of the gap. It needn't be the stable one at a given Fermi level.", "definition": "The highest point of the lowest path that was found on which the guest can travel without end in at least one direction, counted from the defect's lowest form (a form is a relaxed local minimum), at a fixed charge and spin. As for diffusion in equilibrium, the path needn't pass through that form, though a guest that starts there has to get out of it first. The guest may take a host atom's site while that atom stays beside it (within 3.3 Å for the lowest form, unless the path has a lower one, and about 4.7 Å on the way, or 0.3 Å more in the larger cell). It leaves out the energy to form the defect, and any trapping at others.", "method": "Plane-wave PAW DFT in our DFT code, on the host's r²SCAN lattice, with the supercell fixed and all atoms free. Forms were relaxed from many starts and joined by climbing-image elastic bands, in r²SCAN at 420 eV, in 64 sites with 2×2×2 k-points. The search then went on from its low forms and hops in 216 sites with one mean-value k-point. In all it took 69 relaxations and 35 bands in r²SCAN. r²SCAN's barrier is from single points on the deciding structures, at 520 eV with 2×2×2 k-points. HSE06's adds to each of those the change from r²SCAN to HSE06 in the 64-site cell, where both relaxed the forms and the bands. HSE06 had no search of its own. The number of unpaired electrons was held, and a path on which it changes could be lower. A charged cell has a uniform background, and no correction, which would nearly cancel in a barrier. There is no zero-point, thermal, spin–orbit or added dispersion term.", "known_errors": "Against measured barriers of interstitials, r²SCAN missed 13 in covalent semiconductors, mostly silicon, by 0.11 eV on average (at worst 0.75 too low); 5 of H, Li and He in TiO₂, SnO₂ and In₂O₃ by 0.42 eV on average (at worst 1.15 too low); and 10 loosely measured ones, most in nitrides, by 0.43 eV on average (at worst 1.15 too low). HSE06 did about as well. None was of a halogen or in HfO₂, ZrO₂ or Al₂O₃, and a measured barrier can include trapping or be along a harder direction. The search can miss a lower form or path. A second one, with other random starts and twice the effort, moved 3 of 97 barriers by over 0.1 eV. VASP, on the same structures, came within 0.02 eV of 18 r²SCAN barriers of closed-shell defects in hosts with a gap, on average, and 0.11 at worst.", "doubts": ["Some of these results are doubtful; see the notes after them."], "migration_barrier_eV": {"r2SCAN": 2.47, "HSE06": 2.56}, "r2SCAN_barrier_is_for_travel": "in all three dimensions", "directions": {"about": "These are r²SCAN's as relaxed, and those by extent count from form A. Directions and planes are in the conventional cell, and stand for their equivalents, which together may span more dimensions than one path does. All but the lowest had a lighter search, and so are upper bounds.", "r2SCAN_barriers_by_extent_of_travel_eV": {"in all three dimensions": 2.45}}, "path": {"about": "Structures and energies here are r²SCAN's as relaxed, before the final single points, and energies count from form A. A letter stands for all of a form's copies by symmetry, and a hop may be taken either way. Up to five of the lowest forms are listed, with those on the path. Other atoms than those named may lie well off their sites.", "forms": {"A": {"r2SCAN_energy_eV": 0.0, "is": "Hf between the sites. Nearest to the guest are 4 Si at 2.51 to 2.52 Å and 6 Si at 2.80 Å."}, "B": {"r2SCAN_energy_eV": 2.79, "is": "Hf 1.0 Å from a site of Si, with a displaced Si atom 2.6 Å from it. Nearest to the guest are 2 Si at 2.60 to 2.62 Å, 3 Si at 2.83 to 2.84 Å and 3 Si at 3.09 to 3.13 Å."}}, "hops": [{"hop": 1, "between": ["A", "A"], "largest_moves": "Hf by 2.4 Å", "r2SCAN_energies_along_it_eV": [0.0, 0.92, 2.45, 1.72, 0.33, 0.0], "is_the_highest": true, "its_moments_or_occupations_change_on_the_way": true}], "a_sequence_of_hops_that_repeats": [1], "at_the_highest_saddle": "Nearest to the guest are 6 Si at 2.53 Å."}, "other_spins_with_energies_over_this_lowest_form": [{"unpaired_electrons": 1, "lowest_form_eV": {"r2SCAN": 0.11, "HSE06": 0.13}, "top_of_its_path_eV": {"r2SCAN": 2.18, "HSE06": 2.21}}], "r2SCAN_as_relaxed_by_sites_in_the_supercell_eV": {"64": 2.49, "216": 2.45, "64, for the larger cell's form and saddle": 2.5}, "structures": {"about": "The cells are the host's r²SCAN ones. The atoms are those within 4.5 Å of the guest, in Å from it, as r²SCAN relaxed them. The saddle needn't lie beside the lowest form.", "space_group": "Fd-3m (227)", "conventional_cell_ang": [[5.444, 0.0, 0.0], [0.0, 5.444, 0.0], [0.0, 0.0, 5.444]], "supercell_ang": [[0.0, -16.332, 0.0], [-16.332, 0.0, 0.0], [0.0, 0.0, -16.332]], "lowest_form": ["Hf 0.00 0.00 0.00", "Si -1.45 1.45 -1.45", "Si 1.45 1.46 1.45", "Si 1.45 -1.45 -1.45", "Si -1.46 -1.45 1.45", "Si 2.80 0.01 -0.01", "Si -0.01 0.01 2.80", "Si -0.01 -2.80 -0.01", "Si -2.80 0.00 0.00", "Si 0.00 0.00 -2.80", "Si 0.00 2.80 0.00"], "highest_saddle": ["Hf 0.00 0.00 0.00", "Si 2.29 0.73 0.80", "Si 0.73 2.29 -0.80", "Si -0.73 -2.29 0.80", "Si -2.29 -0.73 -0.80", "Si 0.79 -0.79 2.27", "Si -0.79 0.79 -2.27", "Si -1.99 1.99 1.98", "Si 1.99 -1.99 -1.98", "Si -0.66 0.66 3.42", "Si 0.66 -0.66 -3.42", "Si 3.45 -0.68 -0.67", "Si -3.45 0.68 0.67", "Si 0.68 -3.45 -0.67", "Si -0.68 3.45 0.67"]}, "notes_on_the_results": {"doubts": ["If the spin changes on the way, to 1 unpaired electrons, the barrier in r²SCAN could be as low as 2.18 eV. The crossing between the spins wasn't calculated.", "If the spin changes on the way, to 1 unpaired electrons, the barrier in HSE06 could be as low as 2.21 eV. The crossing between the spins wasn't calculated."]}, "warnings_in_any_run_including_those_set_aside": {"cutoff_below_recommended": "The cutoff of 420 eV is below the recommended 500 eV.", "lost_moment": "At the first end point and the last end point: An atom or the cell lost its initial magnetic moment.", "changed_orbitals": "An atom's p, d or f electrons moved to other orbitals or atoms between two SCF runs.", "changed_spin": "The magnetic moment of an atom or the cell changed by 0.1 Bohr magnetons between two SCF runs.", "neb_electronic_states": "The barrier may be based on energies from two different electronic states.", "neb_end_point": "The first end point has a residual force of 0.0715 eV/Å, so the barrier from this end point is underestimated."}, "run_times": ["a first look at one charge, with several r²SCAN relaxations side by side, in our DFT code (65 atoms): 775 s on 16 vCPUs (AMD EPYC).", "a stretch of the search, which is many r²SCAN relaxations and elastic bands, in our DFT code, 5 runs (65 to 217 atoms): 2,512 to 6,337 s each on 16 vCPUs (AMD EPYC).", "r²SCAN single point, in our DFT code, 6 runs (65 atoms): 29 to 121 s each on 16 vCPUs (AMD EPYC).", "r²SCAN single point, at the higher cutoff and on the finer mesh, in our DFT code, 4 runs (217 atoms): 333 to 614 s each on 16 vCPUs (AMD EPYC).", "relaxations in r²SCAN and then in HSE06, in our DFT code, 2 runs (65 atoms): 254 to 518 s each on 16 vCPUs (AMD EPYC).", "elastic bands in r²SCAN and then in HSE06, with their ends' relaxations, in our DFT code, 2 runs (65 atoms): 959 to 1,361 s each on 16 vCPUs (AMD EPYC).", "HSE06 single point, in our DFT code, 2 runs (65 atoms): 203 to 212 s each on 16 vCPUs (AMD EPYC).", "elastic bands in r²SCAN and then in HSE06, with their ends' relaxations, in our DFT code, 2 runs (65 atoms): 895 to 973 s each on 32 vCPUs (AMD EPYC)."]}